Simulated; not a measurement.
{"series": "A metal's adatom takes a ligand from the terrace and desorbs (the element that it takes: I; the atoms of that element that it already has: 2; its other ligands, which are O atoms: 0; the atoms of that element on the cell's terrace: 4)", "what_changes": "the metal and its face", "about": "These values are gathered from the members' own records, and the series may have further members that aren't given here. A pair of members is compared in the methods that have both. The methods disagree on it if two put it in opposite orders, each by more than any stated margin, and it's otherwise too close to tell if one is within that margin. Signs are counted likewise. A percentage is null where the mean size is within the margin. Agreement between methods doesn't show that they're right.", "quantities": [{"quantity": "the barrier to the ligand's uptake, from the lowest earlier minimum, in eV", "methods_and_checks": [{"for": ["Al on Al(111)", "Mo on Mo(110)", "W on W(110)"], "about": "Plane-wave PAW DFT on slabs in the DFT code, with no zero-point terms. A learned potential proposed the structures, r²SCAN+rVV10 converged them, and any other method is a single point on those. This sort of step hasn't been checked against measurements. In a related check of 14 measured bonds of H, O, Cl and I atoms to metals, r²SCAN+rVV10 overbound by a mean 12% (28% in the four with a halogen), where RPBE erred by 5%. RPBE has no dispersion term, so can put a state that dispersion binds, as it does a large adsorbed molecule, far too high. The methods' agreement is therefore also counted without it. Each member's path starts from just one arrangement. So a difference of several tenths of an eV, or as much as a barrier itself, may only reflect the side from which the ligand comes, or a missed path."}, {"for": ["Ti on Ti(0001)"], "about": "Plane-wave PAW DFT on slabs in the DFT code, with no zero-point terms. A learned potential proposed the structures, r²SCAN+rVV10 converged them, and any other method is a single point on those. This sort of step hasn't been checked against measurements. In a related check of 14 measured bonds of H, O, Cl and I atoms to metals, r²SCAN+rVV10 overbound by a mean 12% (28% in the four with a halogen), where RPBE erred by 5%. The methods' agreement is therefore also counted without them. Each member's path starts from just one arrangement. So a difference of several tenths of an eV, or as much as a barrier itself, may only reflect the side from which the ligand comes, or a missed path."}], "members": [{"member": "Al on Al(111)", "note": "Its own record lists a doubt.", "r²SCAN+rVV10": 0.01, "rev-vdW-DF2": -0.01, "RPBE": 0.0}, {"member": "Mo on Mo(110)", "note": "Its own record lists a doubt. At the barrier's saddle another adsorbed I moves most. The barrier counts from before a move of 1.5 Å to the path's start, whose own saddle wasn't located.", "r²SCAN+rVV10": 0.21, "rev-vdW-DF2": 0.24, "RPBE": 0.27}, {"member": "Ti on Ti(0001)", "note": "Its own record lists a doubt. One of its adsorbed product's ligands still sits in a hollow of the terrace.", "r²SCAN+rVV10": 0.14, "rev-vdW-DF2": 0.1, "RPBE": 0.08}, {"member": "W on W(110)", "note": "Another ligand's bond also changes on the way, so the path isn't that of this uptake alone."}], "agreement": {"margin": 0.03, "rev-vdW-DF2 against r²SCAN+rVV10": {"on_each_member's_sign": {"agree": 2, "disagree": 0, "too_close_to_tell": 1}, "on_each_pair's_order": {"agree": 3, "disagree": 0}, "mean_difference": -0.01, "mean_absolute_difference_as_percent_of_the_mean_size": 25.0, "mean_absolute_difference_in_changes_between_members_as_percent_of_their_mean_size": 35.0}, "RPBE against r²SCAN+rVV10": {"on_each_member's_sign": {"agree": 2, "disagree": 0, "too_close_to_tell": 1}, "on_each_pair's_order": {"agree": 3, "disagree": 0}, "mean_difference": -0.00333, "mean_absolute_difference_as_percent_of_the_mean_size": 36.1, "mean_absolute_difference_in_changes_between_members_as_percent_of_their_mean_size": 60.0}}}, {"quantity": "the reaction energy of the ligand's uptake, to the lowest adsorbed product found, in eV", "methods_and_checks": [{"for": ["Al on Al(111)", "Mo on Mo(110)", "W on W(110)"], "about": "Plane-wave PAW DFT on slabs in the DFT code, with no zero-point terms. A learned potential proposed the structures, r²SCAN+rVV10 converged them, and any other method is a single point on those. This sort of step hasn't been checked against measurements. In a related check of 14 measured bonds of H, O, Cl and I atoms to metals, r²SCAN+rVV10 overbound by a mean 12% (28% in the four with a halogen), where RPBE erred by 5%. RPBE has no dispersion term, so can put a state that dispersion binds, as it does a large adsorbed molecule, far too high. The methods' agreement is therefore also counted without it."}, {"for": ["Ti on Ti(0001)"], "about": "Plane-wave PAW DFT on slabs in the DFT code, with no zero-point terms. A learned potential proposed the structures, r²SCAN+rVV10 converged them, and any other method is a single point on those. This sort of step hasn't been checked against measurements. In a related check of 14 measured bonds of H, O, Cl and I atoms to metals, r²SCAN+rVV10 overbound by a mean 12% (28% in the four with a halogen), where RPBE erred by 5%. The methods' agreement is therefore also counted without them."}], "members": [{"member": "Al on Al(111)", "note": "Its own record lists a doubt.", "r²SCAN+rVV10": -0.32, "rev-vdW-DF2": -0.32, "RPBE": -0.26}, {"member": "Mo on Mo(110)", "note": "Its own record lists a doubt.", "r²SCAN+rVV10": -0.1, "rev-vdW-DF2": -0.01, "RPBE": 0.01}, {"member": "Ti on Ti(0001)", "note": "Its own record lists a doubt. One of its adsorbed product's ligands still sits in a hollow of the terrace.", "r²SCAN+rVV10": 0.09, "rev-vdW-DF2": 0.02, "RPBE": 0.03}, {"member": "W on W(110)", "note": "Its own record lists a doubt.", "r²SCAN+rVV10": 0.54, "rev-vdW-DF2": 0.56, "RPBE": 0.65}], "agreement": {"margin": 0.03, "rev-vdW-DF2 against r²SCAN+rVV10": {"on_each_member's_sign": {"agree": 2, "disagree": 0, "too_close_to_tell": 2}, "on_each_pair's_order": {"agree": 5, "disagree": 0, "too_close_to_tell": 1}, "mean_difference": 0.01, "mean_absolute_difference_as_percent_of_the_mean_size": 17.1, "mean_absolute_difference_in_changes_between_members_as_percent_of_their_mean_size": 18.1}, "RPBE against r²SCAN+rVV10": {"on_each_member's_sign": {"agree": 2, "disagree": 0, "too_close_to_tell": 2}, "on_each_pair's_order": {"agree": 5, "disagree": 0, "too_close_to_tell": 1}, "mean_difference": 0.055, "mean_absolute_difference_as_percent_of_the_mean_size": 32.4, "mean_absolute_difference_in_changes_between_members_as_percent_of_their_mean_size": 20.2}}}, {"quantity": "the desorption energy of the lowest adsorbed product found, in eV", "methods_and_checks": [{"for": ["Al on Al(111)", "Mo on Mo(110)", "W on W(110)"], "about": "Plane-wave PAW DFT on slabs in the DFT code, with no zero-point terms. A learned potential proposed the structures, r²SCAN+rVV10 converged them, and any other method is a single point on those. This sort of step hasn't been checked against measurements. In a related check of 14 measured bonds of H, O, Cl and I atoms to metals, r²SCAN+rVV10 overbound by a mean 12% (28% in the four with a halogen), where RPBE erred by 5%. RPBE has no dispersion term, so can put a state that dispersion binds, as it does a large adsorbed molecule, far too high. The methods' agreement is therefore also counted without it."}, {"for": ["Ti on Ti(0001)"], "about": "Plane-wave PAW DFT on slabs in the DFT code, with no zero-point terms. A learned potential proposed the structures, r²SCAN+rVV10 converged them, and any other method is a single point on those. This sort of step hasn't been checked against measurements. In a related check of 14 measured bonds of H, O, Cl and I atoms to metals, r²SCAN+rVV10 overbound by a mean 12% (28% in the four with a halogen), where RPBE erred by 5%. The methods' agreement is therefore also counted without them."}], "members": [{"member": "Al on Al(111)", "note": "Its own record lists a doubt.", "r²SCAN+rVV10": 1.82, "rev-vdW-DF2": 1.87, "RPBE": 0.21}, {"member": "Mo on Mo(110)", "note": "Its own record lists a doubt.", "r²SCAN+rVV10": 6.79, "rev-vdW-DF2": 6.74, "RPBE": 4.26}, {"member": "Ti on Ti(0001)", "note": "Its own record lists a doubt. One of its adsorbed product's ligands still sits in a hollow of the terrace.", "r²SCAN+rVV10": 5.59, "rev-vdW-DF2": 5.9, "RPBE": 3.59}, {"member": "W on W(110)", "note": "Its own record lists a doubt.", "r²SCAN+rVV10": 6.9, "rev-vdW-DF2": 6.75, "RPBE": 4.26}], "agreement": {"margin": 0.03, "all methods but RPBE": {"on_each_member's_sign": {"agree": 4, "disagree": 0}, "on_each_pair's_order": {"agree": 5, "disagree": 0, "too_close_to_tell": 1}}, "all methods": {"on_each_member's_sign": {"agree": 4, "disagree": 0}, "on_each_pair's_order": {"agree": 5, "disagree": 0, "too_close_to_tell": 1}}, "rev-vdW-DF2 against r²SCAN+rVV10": {"on_each_member's_sign": {"agree": 4, "disagree": 0}, "on_each_pair's_order": {"agree": 5, "disagree": 0, "too_close_to_tell": 1}, "mean_difference": 0.04, "mean_absolute_difference_as_percent_of_the_mean_size": 2.7, "mean_absolute_difference_in_changes_between_members_as_percent_of_their_mean_size": 9.0}, "RPBE against r²SCAN+rVV10": {"on_each_member's_sign": {"agree": 4, "disagree": 0}, "on_each_pair's_order": {"agree": 5, "disagree": 0, "too_close_to_tell": 1}, "mean_difference": -2.2, "mean_absolute_difference_as_percent_of_the_mean_size": 41.6, "mean_absolute_difference_in_changes_between_members_as_percent_of_their_mean_size": 22.0}}}, {"quantity": "the reaction energy, to the product in the gas, in eV", "methods_and_checks": [{"for": ["Al on Al(111)", "Mo on Mo(110)", "W on W(110)"], "about": "Plane-wave PAW DFT on slabs in the DFT code, with no zero-point terms. A learned potential proposed the structures, r²SCAN+rVV10 converged them, and any other method is a single point on those. This sort of step hasn't been checked against measurements. In a related check of 14 measured bonds of H, O, Cl and I atoms to metals, r²SCAN+rVV10 overbound by a mean 12% (28% in the four with a halogen), where RPBE erred by 5%. RPBE has no dispersion term, so can put a state that dispersion binds, as it does a large adsorbed molecule, far too high. The methods' agreement is therefore also counted without it."}, {"for": ["Ti on Ti(0001)"], "about": "Plane-wave PAW DFT on slabs in the DFT code, with no zero-point terms. A learned potential proposed the structures, r²SCAN+rVV10 converged them, and any other method is a single point on those. This sort of step hasn't been checked against measurements. In a related check of 14 measured bonds of H, O, Cl and I atoms to metals, r²SCAN+rVV10 overbound by a mean 12% (28% in the four with a halogen), where RPBE erred by 5%. The methods' agreement is therefore also counted without them."}], "members": [{"member": "Al on Al(111)", "note": "Its own record lists a doubt.", "r²SCAN+rVV10": 1.5, "rev-vdW-DF2": 1.55, "RPBE": -0.04}, {"member": "Mo on Mo(110)", "note": "Its own record lists a doubt.", "r²SCAN+rVV10": 6.69, "rev-vdW-DF2": 6.73, "RPBE": 4.27}, {"member": "Ti on Ti(0001)", "note": "Its own record lists a doubt. One of its adsorbed product's ligands still sits in a hollow of the terrace.", "r²SCAN+rVV10": 5.68, "rev-vdW-DF2": 5.91, "RPBE": 3.63}, {"member": "W on W(110)", "note": "Its own record lists a doubt.", "r²SCAN+rVV10": 7.44, "rev-vdW-DF2": 7.3, "RPBE": 4.91}], "agreement": {"margin": 0.03, "all methods but RPBE": {"on_each_member's_sign": {"agree": 4, "disagree": 0}, "on_each_pair's_order": {"agree": 6, "disagree": 0}}, "all methods": {"on_each_member's_sign": {"agree": 3, "disagree": 1}, "on_each_pair's_order": {"agree": 6, "disagree": 0}}, "rev-vdW-DF2 against r²SCAN+rVV10": {"on_each_member's_sign": {"agree": 4, "disagree": 0}, "on_each_pair's_order": {"agree": 6, "disagree": 0}, "mean_difference": 0.045, "mean_absolute_difference_as_percent_of_the_mean_size": 2.2, "mean_absolute_difference_in_changes_between_members_as_percent_of_their_mean_size": 5.9}, "RPBE against r²SCAN+rVV10": {"on_each_member's_sign": {"agree": 3, "disagree": 1}, "on_each_pair's_order": {"agree": 6, "disagree": 0}, "mean_difference": -2.14, "mean_absolute_difference_as_percent_of_the_mean_size": 40.1, "mean_absolute_difference_in_changes_between_members_as_percent_of_their_mean_size": 17.7}}}]}